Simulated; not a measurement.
{"material": "CaRhIn4", "space_group": "Pmma (51)", "method": "Plane-wave PAW DFT in our DFT code, on a perfect, fully ordered crystal, which may really be disordered, or stable only at another pressure or temperature. The main method, r²SCAN, relaxed it at 0 K within its space group, and searched its primitive cell for a lower electronic or magnetic state. Its Fermi surface is in r²SCAN, PBEsol, LAK (the meta-GGA of Lebeda, Aschebrock and Kümmel), HSE06 and r²SCAN with spin–orbit coupling, all from that structure and any moments, with no further search. Spin–orbit coupling is left out unless it's named. The interpolated bands were cut into sheets at a row of energies, for a thermal mean at 295 K, and Chambers's formula was summed over the electrons' semiclassical orbits on them, without magnetic breakdown. Except in any section on phonons, the scattering isn't calculated. Every state is assumed to have either the same mean free path λ or the same relaxation time, whose size then cancels from the weak-field Hall coefficient.", "definitions": "The Hall tensor R is that of E = (R B) × J, and is negative for electrons. Its mean is a third of its trace. The Hall density is 1/|eR|, from that mean, and counts the carriers only for a single round pocket. ρλ is the resistivity times an equal path, and its mean is that of the mean conductivity. The Hall mobility is the size of the mean R over the mean resistivity, so in an anisotropic metal it mixes directions. It's left out where the anisotropy is extreme, or puts it above the mobility for every choice of axes. The ballistic conductance is per area of the named plane. x lies along a, y in the plane of a and b, and z at right angles to both.", "tests": "Our tests, as shares of a Hall tensor's largest component (or of 0.5e-10 m³/C, if that is more), for assumed scattering: in the main method, finer meshes and sheets moved about 4,000 metals' tensors at 0 K by a median 0.3%, about one in 100 by over 10%, and the worst by 56%. Our own sum over the triangles stands in for the orbits where the usual sheets failed, where ρλ differs over tenfold between directions, or where the tensors at 0 and 295 K lie very far apart. In PBEsol, VASP with BoltzTraP2 repeated 131 cells of up to 8 atoms within a median 2.5% for equal paths and 5% for equal times, though a tenth were over about 20% off, and the worst 73%. The finer settings moved the mean transverse magnetoresistance at 100 T nm by a median 0.3% of itself and up to 20%, where it's over 0.001%. HSE06's k-mesh is twice as coarse as the others', and neither it nor the phonons' meshes were tested.", "lab_check": "Our Hall coefficients missed their lab check, which was fixed beforehand for equal paths. In 15 nonmagnetic compounds at room temperature, two of them silicides and none an aluminide, the main method's differed from the measured ones by a median 59%, with one sign wrong, and 5 of 14 elements' signs were wrong too. For equal times the compounds' differed by 57%, with no sign wrong. With the phonons' own scattering they differed by 39%, with no sign wrong, in the 14 that gave a value. Most of the measurements are of films or were read off figures, and three doubtful ones were left out. Other studies of three of our worst misses, which we looked for only afterwards, differ from those used by up to tenfold and lie nearer to ours, so these figures may overstate our errors up to twofold.", "doubts": ["Some of these results are doubtful; see the notes after them."], "with_the_phonons'_scattering": "Its phonons weren't calculated, so its stability is unchecked too.", "Hall_coefficient_at_295_K_for_assumed_scattering_1e-10_m3_C": {"r²SCAN": {"equal_mean_free_paths": {"field along a": 7.26, "field along b": 3.52, "field along c": 9.49, "mean": 6.76}, "equal_relaxation_times": {"field along a": 7.92, "field along b": 11.2, "field along c": 7.35, "mean": 8.81}}, "PBEsol": {"equal_mean_free_paths": {"field along a": 7.25, "field along b": 4.77, "field along c": 9.77, "mean": 7.26}, "equal_relaxation_times": {"field along a": 8.01, "field along b": 11.0, "field along c": 7.14, "mean": 8.71}}, "LAK": {"equal_mean_free_paths": {"field along a": 7.24, "field along b": 3.3, "field along c": 9.54, "mean": 6.69}, "equal_relaxation_times": {"field along a": 7.83, "field along b": 10.7, "field along c": 7.7, "mean": 8.76}}, "HSE06": {"equal_mean_free_paths": {"field along a": 7.03, "field along b": 3.57, "field along c": 9.75, "mean": 6.78}, "equal_relaxation_times": {"field along a": 7.21, "field along b": 10.0, "field along c": 7.61, "mean": 8.28}}, "r²SCAN with spin–orbit coupling": {"equal_mean_free_paths": {"field along a": 7.15, "field along b": 3.71, "field along c": 10.1, "mean": 6.99}, "equal_relaxation_times": {"field along a": 7.96, "field along b": 13.4, "field along c": 8.1, "mean": 9.81}}}, "its_mean_for_equal_paths": {"sign": "All 5 methods with a value have it positive, though they share that assumption.", "range_across_methods_1e-10_m3_C": 0.57, "as_percent_of_their_mean_size": 8.3}, "from_that_mean": {"r²SCAN": {"sign": "as of holes", "Hall_density_1e22_per_cm3": 0.924, "Hall_density_per_atom": 0.213, "Hall_mobility_for_each_nm_of_path_cm2_V_s": 2.31}, "PBEsol": {"sign": "as of holes", "Hall_density_1e22_per_cm3": 0.86, "Hall_density_per_atom": 0.198, "Hall_mobility_for_each_nm_of_path_cm2_V_s": 2.53}, "LAK": {"sign": "as of holes", "Hall_density_1e22_per_cm3": 0.933, "Hall_density_per_atom": 0.215, "Hall_mobility_for_each_nm_of_path_cm2_V_s": 2.29}, "HSE06": {"sign": "as of holes", "Hall_density_1e22_per_cm3": 0.92, "Hall_density_per_atom": 0.212, "Hall_mobility_for_each_nm_of_path_cm2_V_s": 2.33}, "r²SCAN with spin–orbit coupling": {"sign": "as of holes", "Hall_density_1e22_per_cm3": 0.893, "Hall_density_per_atom": 0.206, "Hall_mobility_for_each_nm_of_path_cm2_V_s": 2.33}}, "by_band_in_r²SCAN_for_equal_paths": {"about": "The bands near the Fermi level, upwards in energy, but for those with next to no part. Two that a screw axis sticks together on a face of the zone count as one.", "bands": [{"percent_of_the_conductivity": 27.6, "part_of_the_mean_Hall_coefficient_1e-10_m3_C": 4.97}, {"percent_of_the_conductivity": 72.4, "part_of_the_mean_Hall_coefficient_1e-10_m3_C": 1.79}]}, "magnetoresistance": {"about": "The rise of the resistivity in a field, in % and to no finer than 0.001, for equal paths. It depends only on the field times the path. A mean is over fields and currents along x, y and z. These values have no lab check.", "transverse_mean": {"r²SCAN": {"100 T nm": 1.4, "1000 T nm": 40.0}, "PBEsol": {"100 T nm": 1.5, "1000 T nm": 42.0}, "LAK": {"100 T nm": 1.3, "1000 T nm": 38.0}, "HSE06": {"100 T nm": 1.3, "1000 T nm": 38.0}, "r²SCAN with spin–orbit coupling": {"100 T nm": 2.1, "1000 T nm": 50.0}}, "longitudinal_mean": {"r²SCAN": {"100 T nm": 0.54, "1000 T nm": 9.7}, "PBEsol": {"100 T nm": 0.6, "1000 T nm": 10.0}, "LAK": {"100 T nm": 0.52, "1000 T nm": 9.3}, "HSE06": {"100 T nm": 0.49, "1000 T nm": 9.6}, "r²SCAN with spin–orbit coupling": {"100 T nm": 0.47, "1000 T nm": 9.2}}, "in_r²SCAN_at_100_T_nm": {"field along x": {"current along x": 0.91, "current along y": 0.36, "current along z": 1.2}, "field along y": {"current along x": 2.1, "current along y": 0.17, "current along z": 1.1}, "field along z": {"current along x": 3.2, "current along y": 0.26, "current along z": 0.53}}}, "Fermi_surface": {"r²SCAN": {"rho_lambda_1e-16_ohm_m2": {"along a": 39.5, "along b": 20.3, "along c": 36.0, "mean": 29.3}, "mean_speed_1e5_m_s": 8.06, "ballistic_conductance_1e15_S_m2": {"(001)": 0.214, "(100)": 0.208, "(010)": 0.318, "(110)": 0.3, "(101)": 0.223, "(011)": 0.306, "(111)": 0.292}}, "PBEsol": {"rho_lambda_1e-16_ohm_m2": {"along a": 37.3, "along b": 20.3, "along c": 34.9, "mean": 28.7}, "mean_speed_1e5_m_s": 7.49, "ballistic_conductance_1e15_S_m2": {"(001)": 0.221, "(100)": 0.217, "(010)": 0.32, "(110)": 0.302, "(101)": 0.231, "(011)": 0.31, "(111)": 0.296}}, "LAK": {"rho_lambda_1e-16_ohm_m2": {"along a": 40.0, "along b": 20.2, "along c": 35.5, "mean": 29.2}, "mean_speed_1e5_m_s": 8.26, "ballistic_conductance_1e15_S_m2": {"(001)": 0.215, "(100)": 0.207, "(010)": 0.319, "(110)": 0.3, "(101)": 0.223, "(011)": 0.308, "(111)": 0.293}}, "HSE06": {"rho_lambda_1e-16_ohm_m2": {"along a": 41.4, "along b": 19.8, "along c": 35.1, "mean": 29.1}, "mean_speed_1e5_m_s": 9.21, "ballistic_conductance_1e15_S_m2": {"(001)": 0.216, "(100)": 0.204, "(010)": 0.324, "(110)": 0.304, "(101)": 0.223, "(011)": 0.313, "(111)": 0.297}}, "r²SCAN with spin–orbit coupling": {"rho_lambda_1e-16_ohm_m2": {"along a": 43.7, "along b": 20.2, "along c": 36.2, "mean": 30.0}, "mean_speed_1e5_m_s": 7.87, "ballistic_conductance_1e15_S_m2": {"(001)": 0.213, "(100)": 0.193, "(010)": 0.317, "(110)": 0.296, "(101)": 0.215, "(011)": 0.304, "(111)": 0.289}}}, "at_0_K": {"Hall_coefficient_1e-10_m3_C": {"r²SCAN": {"equal_mean_free_paths": {"field along a": 7.25, "field along b": 3.34, "field along c": 9.41, "mean": 6.67}, "equal_relaxation_times": {"field along a": 7.9, "field along b": 11.1, "field along c": 7.33, "mean": 8.79}}}, "largest_change_of_a_component_with_finer_meshes_and_sheets_in_r²SCAN": {"equal_mean_free_paths": {"1e-10_m3_C": 0.012, "percent_of_the_largest_component": 0.1}, "equal_relaxation_times": {"1e-10_m3_C": 0.031, "percent_of_the_largest_component": 0.3}}}, "copper_calculated_likewise": {"Hall_coefficient_at_295_K_1e-10_m3_C": {"with_the_phonons'_scattering": {"r²SCAN": -0.399, "PBEsol": -0.389, "RPBE": -0.477}, "equal_mean_free_paths": {"r²SCAN": -0.357, "PBEsol": -0.358, "LAK": -0.35, "HSE06": -0.375}, "equal_relaxation_times": {"r²SCAN": -0.452, "PBEsol": -0.453, "LAK": -0.444, "HSE06": -0.472}}, "transverse_magnetoresistance_at_100_T_nm_percent": {"r²SCAN": 0.027, "PBEsol": 0.027, "LAK": 0.027, "HSE06": 0.028}}, "structure_in_r²SCAN": {"conventional_cell": {"lengths_A": [8.6831, 4.2639, 7.4652], "angles_deg": [90.0, 90.0, 90.0]}, "primitive_vectors_A": [[8.6831, 0.0, 0.0], [0.0, 4.2639, 0.0], [0.0, 0.0, 7.4652]], "fractional_sites": [["Ca", 0.25, 0.0, 0.3995], ["Ca", 0.75, 0.0, 0.6005], ["Rh", 0.25, 0.0, 0.8072], ["Rh", 0.75, 0.0, 0.1928], ["In", 0.0, 0.0, 0.0], ["In", 0.5, 0.0, 0.0], ["In", 0.25, 0.5, 0.066], ["In", 0.75, 0.5, 0.934], ["In", 0.065, 0.5, 0.6867], ["In", 0.435, 0.5, 0.6867], ["In", 0.935, 0.5, 0.3133], ["In", 0.565, 0.5, 0.3133]]}, "notes_on_the_results": {"doubts": ["In HSE06 the program warned of a possible lower state, with a gap or unpaired spins, though true metals can get that warning too. None was searched for."]}, "run_times": ["r²SCAN relaxation of the crystal, with a search for lower electronic states, in our DFT code (12 atoms): 312 s on 32 vCPUs (AMD EPYC 9755).", "r²SCAN Fermi sheets at 295 K, with their orbits in a magnetic field, in our DFT code (12 atoms): 88 s on 16 vCPUs (Intel Xeon).", "r²SCAN Fermi sheets at 0 K, with their orbits in a magnetic field, in our DFT code, 2 runs (12 atoms): 48 to 175 s each on 16 vCPUs (Intel Xeon).", "PBEsol Fermi sheets at 295 K, with their orbits in a magnetic field, in our DFT code (12 atoms): 80 s on 16 vCPUs (AMD EPYC).", "LAK Fermi sheets at 295 K, with their orbits in a magnetic field, in our DFT code (12 atoms): 126 s on 16 vCPUs (Intel Xeon).", "HSE06 Fermi sheets at 295 K, with their orbits in a magnetic field, in our DFT code (12 atoms): 475 s on 16 vCPUs (Intel Xeon).", "r²SCAN with spin–orbit coupling Fermi sheets at 295 K, with their orbits in a magnetic field, in our DFT code (12 atoms): 503 s on 16 vCPUs (Intel Xeon)."]}